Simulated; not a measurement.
{"formula": "Mg4AuSn2", "space_group": "Cmmm", "property": "electric field gradients and quadrupole couplings", "method": {"name": "r²SCAN", "program": "dft", "known_error": "These runs use's own PAW data, which differ from the ground state's."}, "notes": ["The gradients are for atoms at rest. Vzz is the tensor's principal value of largest size. A coupling is the size of eQVzz/h, for the isotope's tabulated quadrupole moment Q (Stone, IAEA, INDC(NDS)-0833, 2021). A site's number counts its element's sites in the structure's order.", "Spin–orbit coupling is left out, which can move the gradients at and beside Au and Sn. In our tests it moved some heavy elements' by next to nothing, and Bi's in Bi₂Se₃ by over half."], "caution": "Some of these results are doubtful; see the notes after them.", "values": {"sites": {"Mg1": {"Vzz_1e21_V_per_m2": 1.2, "asymmetry": 0.78, "isotope": "25Mg", "quadrupole_coupling_size_MHz": 5.78, "highest_NQR_line_MHz": 1.59}, "Mg2": {"Vzz_1e21_V_per_m2": 1.05, "asymmetry": 0.4, "isotope": "25Mg", "quadrupole_coupling_size_MHz": 5.07, "highest_NQR_line_MHz": 1.48}, "Au": {"Vzz_1e21_V_per_m2": -17.4, "asymmetry": 0.58, "Vzz_axis": "along a", "isotope": "197Au", "quadrupole_coupling_size_MHz": 231, "highest_NQR_line_MHz": 122}, "Sn": {"Vzz_1e21_V_per_m2": -15.5, "asymmetry": 0.91}}}, "structure": {"cell": {"a": 8.168, "b": 8.445, "c": 4.579}, "sites": [["Mg", "4e", 0.25, 0.25, 0], ["Mg", "4h", 0.1918, 0, 0.5], ["Au", "2a", 0, 0, 0], ["Sn", "4j", 0, 0.3145, 0.5]], "relaxed_in": "r²SCAN", "starting_structure": "a calculated one from the Alexandria database"}, "ground_state": {"method": "r²SCAN", "program": "dft", "energy_above_hull_meV_per_atom": 142, "magnetic_order": "none"}, "notes_on_the_results": {"notes": ["By Löwdin's projections in the DFT code, Au's d orbitals hold 9.79 electrons, and dxy + dx²−y² − (dxz + dyz)/2 − dz² is +0.01, with z along the axis of Vzz. These counts move charge from anions to cations, so they compare only between sites with like neighbours, and to about 0.03 electron. A positive imbalance makes Vzz more positive, but uneven p orbitals, which aren't counted, often outweigh it.", "The gradient at Au is less sure than the known error says. Those of linear gold(I) were 11 to 38% too small, and those of square-planar gold(III) up to 1.9 mm/s off, most of all where the measured one is near zero.", "At Mg1, Mg2 and Sn, a coarser mesh of k-points may change the gradient by up to a quarter, or by 0.04 × 10²¹ V/m² where it is small.", "Where the asymmetry is near 1, Vzz's sign and axis say little."]}, "run_times": {"this_property": ["r²SCAN single point with electric field gradients (7 atoms, 2,400 k-points): 90 s on 4 vCPUs (Intel Xeon).", "r²SCAN single point with electric field gradients on a coarser k-mesh as a check (7 atoms, 1,152 k-points): 40 s on 4 vCPUs (Intel Xeon).", "r²SCAN single point (7 atoms, 600 k-points): 41 s on 4 vCPUs (Intel Xeon).", "Together these used 11 vCPU-minutes."]}}